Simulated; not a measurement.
{"formula": "Ca2RhZn3Ge4", "space_group": "P-4m2", "property": "Bader charges", "method": {"name": "r²SCAN, with Bader's analysis of the density", "program": "our DFT code", "known_error": "In our tests on over 100 crystals, our DFT code's and VASP's mean charges of an element differed by 0.01 e in the median, and by about 0.3 e at most, in perchlorates, where our DFT code's match a calculation with all the electrons."}, "notes": ["Sites are numbered by element in the order of the structure's list, and are given only where an element's atoms differ by 0.05 e or more.", "A Bader charge is not an oxidation state: in a salt it's usually smaller, and in an alloy it also counts how the atoms share the space.", "Our own script averages the atoms' charges, and gives any maximum of the density on a bond between two like atoms of a non-metal or metalloid to those atoms.", "Electrons between the atoms, as in an electride, count as an atom's unless the density has a maximum there."], "structure": {"cell": {"a": 4.195, "c": 10.611}, "sites": [["Ca", "2g", 0, 0.5, 0.2429], ["Rh", "1a", 0, 0, 0], ["Zn", "1b", 0.5, 0.5, 0], ["Zn", "2g", 0, 0.5, 0.6394], ["Ge", "1c", 0.5, 0.5, 0.5], ["Ge", "1d", 0, 0, 0.5], ["Ge", "2g", 0, 0.5, 0.8699]], "relaxed_in": "r²SCAN", "starting_structure": "a calculated one from the Alexandria database"}, "values": {"mean_charges_e": {"Ca": 1.41, "Rh": -0.75, "Zn": 0.01, "Ge": -0.52}, "charges_of_unlike_sites_e": {"Zn1": 0.21, "Zn2": -0.1, "Ge1": -0.48, "Ge2": -0.49, "Ge3": -0.56}, "mean_basin_volumes_Å3": {"Ca": 14.2, "Rh": 21.5, "Zn": 16.4, "Ge": 22.0}}, "ground_state": {"method": "r²SCAN", "program": "our DFT code", "energy_above_hull_meV_per_atom": 87, "magnetic_order": "none"}, "run_times": {"this_property": ["Our DFT code, r²SCAN single point with Bader charges (10 atoms, 486 k-points): 46 s on 4 vCPUs (AMD EPYC)."]}}